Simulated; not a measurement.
{"formula": "Ni20Ga3B6", "space_group": "Fm-3m", "property": "dilute substitutional solute", "of": {"solute": "V"}, "method": {"name": "r²SCAN supercell, relaxed in a fixed cell and corrected for its strain", "program": "dft", "known_error": "In pure non-magnetic metals, plain r²SCAN missed 22 measured heats of solution by 0.13 eV on average and up to 0.5, 32 changes of volume by 0.6 Å³ and up to 3.8, with transition metals' the worst, and 18 bindings with a vacancy by 0.07 eV and up to 0.2, and all three heats at saturation were 0.3 to 0.7 eV too high; no compound was checked."}, "notes": ["One atom of V took the place of one of Ga or Ni or B in a supercell of 116 atoms that repeats every 10.4 Å, and the atoms were relaxed in the fixed cell. Each of five unlike sites was calculated.", "An element's sites are numbered in the order in which the structure lists them."], "structure": {"cell": {"a": 10.4}, "sites": [["Ni", "32f", 0.3822, 0.3822, 0.3822], ["Ni", "48h", 0, 0.1688, 0.1688], ["Ga", "4a", 0, 0, 0], ["Ga", "8c", 0.25, 0.25, 0.25], ["B", "24e", 0.2761, 0, 0]], "relaxed_in": "r²SCAN", "starting_structure": "a calculated one from the Materials Project"}, "values": {"replaces": "Ga", "site": ["Ga", "4a", 0, 0, 0], "heat_of_solution_from_its_element_eV": -1.35, "chemical_potential_of_the_replaced_atom_for_that_heat_from_its_element_eV": -1.01, "heat_of_solution_at_saturation_eV": -0.31, "change_of_volume_Å3_per_solute_atom": -0.8}, "ground_state": {"method": "r²SCAN", "program": "dft", "energy_above_hull_meV_per_atom": 0, "magnetic_order": "none"}, "notes_on_the_results": {"notes": ["Its heat of solution on Ga1 is −1.35 eV, counted from bcc V (space group Im-3m), so dissolving it gives off heat. That is for the growth of the host that favours the solute most, with a chemical potential, counted from the element at 0 K, of −1.01 eV for Ga, in equilibrium with solid Ni₂₁Ga₂B₆ from the Materials Project and solid Ni₂B from the Materials Project. The heat would be −0.63 eV on Ga2, −0.22 eV on Ni2, 0.43 eV on Ni1 and 2.57 eV on B, in the growth that favours each. So those differences needn't be site preferences. The V prefers the site of Ga1 to that of Ni2 by 1.30 eV where the host is grown poorest in Ga or B, and the site of Ga1 to that of Ni2 by 0.61 eV where it is poorest in Ni. At saturation the heat on Ga1 is −0.31 eV, with chemical potentials, counted from the elements at 0 K, of −0.96 eV for V and −0.94 eV for Ga, in equilibrium with solid Ni₂₁Ga₂B₆ from the Materials Project, solid VB from the Materials Project and solid VNi₉Ga₂ (structure by analogy). That heat depends on how stable solid VNi₉Ga₂ really is, for which only a predicted structure was used. With little or no cost even then, it may dissolve far beyond the dilute limit, or form a compound that isn't listed.", "With the V on Ga1, relaxing moves the nearest atoms: 12 Ni by under 0.01 Å; 6 B by 0.04 Å inwards. The V stays on the site, and as nearest neighbours has 12 Ni at 2.48 Å and 6 B at 2.83 Å. By the cell's stress and the host's bulk modulus, each atom of V would shrink the crystal by 0.8 Å³, or 9% of a mean atom's volume. The V has next to no moment.", "On Ga2 the V would change the volume by −1.0 Å³, has a moment of 0.61 μB, and has 4 Ni at 2.35 Å. On Ni2 it would change the volume by +3.5 Å³, has a moment of 0.75 μB, and has 2 B at 2.20 Å, 9 Ni at 2.31 to 2.59 Å and 1 Ga at 2.61 Å. On Ni1 it would change the volume by +4.7 Å³, has a moment of 1.21 μB, and has 3 B at 2.22 Å, 1 Ga at 2.52 Å and 9 Ni at 2.55 Å. On B it would change the volume by +12.2 Å³, has next to no moment, and has 8 Ni at 2.19 to 2.22 Å.", "No site between the atoms was calculated. Each cell was relaxed again after the V had been pushed 0.3 Å off its place, so that no symmetry could hold it. That gained no more than 0.02 eV. A lower form may still have been missed. Zero-point motion and the entropy of vibrations are left out."]}, "run_times": {"this_property": ["Choice of a supercell, 2 runs: 1 to 2 s each on 16 vCPUs (AMD EPYC).", "r²SCAN single point, 13 runs: from 11 s (29 atoms, 8×8×8 k-mesh) to 14 min (116 atoms, 128 k-points, spin-polarised) on 16 vCPUs, summing to 52 min.", "r²SCAN relaxation in a fixed cell, 22 runs (116 atoms, 3×3×3 k-mesh): from 31 s (4 steps) to 23 min (spin-polarised, 5 steps) on 16 vCPUs, summing to 1.9 h.", "Together these used 44 vCPU-hours.", "Its runs, timed or not, include those on the perfect crystal, but not any shared ones behind its elements' energies and its competing phases."]}}